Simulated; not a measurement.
{"formula": "Rb2EuGaSi4O12", "space_group": "C2/c", "property": "electric field gradients and quadrupole couplings", "method": {"name": "r²SCAN", "program": "dft", "known_error": "In our tests on 74 crystals, none a known magnet or with a U, 83 quadrupole couplings lay typically 10% from the measured ones, but small ones can be far off, and in four salts with nearly degenerate d orbitals Fe's Mössbauer splittings were mostly 1.6 to 3 times too large."}, "notes": ["The gradients are for atoms at rest. Vzz is the tensor's principal value of largest size. A coupling is the size of eQVzz/h, for the isotope's tabulated quadrupole moment Q (Stone, IAEA, INDC(NDS)-0833, 2021). A site's number counts its element's sites in the structure's order.", "Spin–orbit coupling is left out, which can move the gradients at and beside Eu. In our tests it moved some heavy elements' by next to nothing, and Bi's in Bi₂Se₃ by over half.", "The gradients are those of the magnetic state, whose order, uneven filling of the orbitals or slight distortion can give a site a gradient or an asymmetry that the structure's symmetry forbids. Where it makes a site's atoms differ, the largest is given. An NQR line leaves out the hyperfine field of that order, which would split it.", "The remaining notes are on the crystal's structure and ground state.", "r²SCAN puts Eu's filled 4f levels too high, which narrows the gap of a compound of divalent Eu or closes it, and its volume can be 5% too small. It also binds trivalent Eu too weakly, by about 0.6 eV for each Eu atom beyond its usual error, in our test against measurement.", "Beside the open 4f shell of trivalent Ce, Eu or Yb, the gap in r²SCAN usually opens at the 4f levels, and was 4 to 8 times too narrow in our tests on five oxides.", "r²SCAN can choose the wrong magnetic order, or give one to a crystal that really has none."], "caution": "Some of these results are doubtful; see the notes after them.", "structure": {"cell": {"a": 27.12, "b": 7.354, "c": 14.936, "beta": 123.51}, "sites": [["Rb", "8f", 0.0348, 0.237, 0.4544], ["Rb", "8f", 0.1917, 0.0039, 0.9647], ["Eu", "8f", 0.231, 0.2179, 0.7501], ["Ga", "8f", 0.0694, 0.1991, 0.7258], ["Si", "8f", 0.0625, 0.2694, 0.9229], ["Si", "8f", 0.1194, 0.1404, 0.1617], ["Si", "8f", 0.1618, 0.4753, 0.2961], ["Si", "8f", 0.167, 0.4713, 0.5082], ["O", "8f", 0.005, 0.3237, 0.6201], ["O", "8f", 0.0675, 0.1381, 0.8417], ["O", "8f", 0.0727, 0.0101, 0.1655], ["O", "8f", 0.0927, 0.1536, 0.0334], ["O", "8f", 0.0974, 0.4598, 0.9427], ["O", "8f", 0.1124, 0.3426, 0.201], ["O", "8f", 0.1395, 0.3143, 0.7717], ["O", "8f", 0.1717, 0.2946, 0.5755], ["O", "8f", 0.1754, 0.4035, 0.4113], ["O", "8f", 0.1871, 0.0767, 0.2287], ["O", "8f", 0.212, 0.3653, 0.0741], ["O", "8f", 0.2221, 0.4789, 0.3]], "relaxed_in": "r²SCAN", "starting_structure": "a measured one from the Crystallography Open Database"}, "values": {"sites": {"Rb1": {"Vzz_1e21_V_per_m2": -4.81, "asymmetry": 0.59, "isotope": "87Rb", "quadrupole_coupling_size_MHz": 15.5, "highest_NQR_line_MHz": 8.19}, "Rb2": {"Vzz_1e21_V_per_m2": -1.68, "asymmetry": 0.81, "isotope": "87Rb", "quadrupole_coupling_size_MHz": 5.44, "highest_NQR_line_MHz": 3.0}, "Eu": {"Vzz_1e21_V_per_m2": null}, "Ga": {"Vzz_1e21_V_per_m2": 2.38, "asymmetry": 0.57, "Vzz_axis": "at 48° to its shortest bond (to O)", "isotope": "69Ga", "quadrupole_coupling_size_MHz": 9.84, "highest_NQR_line_MHz": 5.18}, "Si1": {"Vzz_1e21_V_per_m2": 1.34, "asymmetry": 0.76}, "Si2": {"Vzz_1e21_V_per_m2": -2.76, "asymmetry": 0.45}, "Si3": {"Vzz_1e21_V_per_m2": -1.2, "asymmetry": 0.58}, "Si4": {"Vzz_1e21_V_per_m2": -3.47, "asymmetry": 0.81}, "O1": {"Vzz_1e21_V_per_m2": 7.29, "asymmetry": 0.58, "isotope": "17O", "quadrupole_coupling_size_MHz": 4.51, "highest_NQR_line_MHz": 1.28}, "O2": {"Vzz_1e21_V_per_m2": 7.31, "asymmetry": 0.59, "isotope": "17O", "quadrupole_coupling_size_MHz": 4.52, "highest_NQR_line_MHz": 1.28}, "O3": {"Vzz_1e21_V_per_m2": 7.86, "asymmetry": 0.35, "isotope": "17O", "quadrupole_coupling_size_MHz": 4.86, "highest_NQR_line_MHz": 1.43}, "O4": {"Vzz_1e21_V_per_m2": 8.64, "asymmetry": 0.2, "isotope": "17O", "quadrupole_coupling_size_MHz": 5.35, "highest_NQR_line_MHz": 1.59}, "O5": {"Vzz_1e21_V_per_m2": 7.81, "asymmetry": 0.25, "isotope": "17O", "quadrupole_coupling_size_MHz": 4.83, "highest_NQR_line_MHz": 1.43}, "O6": {"Vzz_1e21_V_per_m2": 7.81, "asymmetry": 0.42, "isotope": "17O", "quadrupole_coupling_size_MHz": 4.83, "highest_NQR_line_MHz": 1.4}, "O7": {"Vzz_1e21_V_per_m2": 6.66, "asymmetry": 0.73, "isotope": "17O", "quadrupole_coupling_size_MHz": 4.12, "highest_NQR_line_MHz": 1.14}, "O8": {"Vzz_1e21_V_per_m2": 4.04, "asymmetry": 0.5, "isotope": "17O", "quadrupole_coupling_size_MHz": 2.5, "highest_NQR_line_MHz": 0.718}, "O9": {"Vzz_1e21_V_per_m2": 8.25, "asymmetry": 0.31, "isotope": "17O", "quadrupole_coupling_size_MHz": 5.11, "highest_NQR_line_MHz": 1.5}, "O10": {"Vzz_1e21_V_per_m2": 4.34, "asymmetry": 0.51, "isotope": "17O", "quadrupole_coupling_size_MHz": 2.69, "highest_NQR_line_MHz": 0.77}, "O11": {"Vzz_1e21_V_per_m2": 4.23, "asymmetry": 0.37, "isotope": "17O", "quadrupole_coupling_size_MHz": 2.62, "highest_NQR_line_MHz": 0.766}, "O12": {"Vzz_1e21_V_per_m2": 3.71, "asymmetry": 0.22, "isotope": "17O", "quadrupole_coupling_size_MHz": 2.3, "highest_NQR_line_MHz": 0.683}}}, "ground_state": {"method": "r²SCAN", "program": "dft", "energy_above_hull_meV_per_atom": 0, "magnetic_order": "ferromagnetic", "kind_of_order_is_decided_in_this_method": false}, "notes_on_the_results": {"notes": ["In 10²¹ V/m², Vzz comes out as +12.9 (asymmetry 1.00) at Eu. That isn't given as a value, since the f shell isn't half full, and this calculation can't be relied on for which of its orbitals are filled.", "By Löwdin's projections, Ga's p orbital along the axis of Vzz holds 0.40 electrons, and the two across it 0.42 each on average. These counts move charge from anions to cations, so they compare only between sites with like neighbours, and to about 0.03 electron. In our tests an imbalance of under 0.2 electron followed the gradient poorly.", "Where the asymmetry is near 1, Vzz's sign and axis say little.", "The remaining notes are on the crystal's structure and ground state.", "Its Eu has a moment of about 6 μB, which marks it as trivalent, or nearly so. The real trivalent ion has no moment in its ground state, since its orbital moment, which is left out here, cancels its spin. r²SCAN also puts its one empty majority-spin 4f level at or just above the Fermi level, which closes any real gap or makes it far too narrow.", "The magnetic order is undecided, since the lowest states are too close to rank with confidence."]}, "run_times": {"this_property": ["r²SCAN single point with electric field gradients (80 atoms, 40 k-points, spin-polarised): 9.5 min on 32 vCPUs (Intel Xeon).", "r²SCAN single point (80 atoms, 40 k-points, spin-polarised): 18 min on 32 vCPUs (Intel Xeon).", "Together these used 14 vCPU-hours."]}}